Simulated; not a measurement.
{"material": "PdAs₂ on diamond(001)", "family": "contacts to diamond", "design": {"semiconductor": "diamond", "face": "(001)", "contact": "PdAs2", "termination": null}, "name": "PdAs₂ on diamond(001)", "semiconductor": "diamond", "semiconductor_face": "(001)", "contact": "PdAs2", "contact_structure": "relaxed from COD 9012346", "contact_space_group": "Pa-3", "spin": "none, so any magnetic order is left out", "terminating_element": null, "segregated_element": null, "method": "Periodic cells of alternating semiconductor and contact, each with two interfaces and its own orientation of the contact, which takes the strain. The learned potential PET-MAD chose each cell's endings and arrangement. Our DFT code then relaxed all but the semiconductor's middle in r²SCAN (PAW, 480 eV). A barrier joins r²SCAN's Fermi level to the bulk's HSE06 band edges through the electrostatic potential in that middle, with spin–orbit coupling in the valence edge. It and the interface energy are means of the cell's two interfaces. The interface energy is against the bulk semiconductor and the strained contact, whose strain energy is the learned potential's, at the chemical potentials given, which are in the middle of any range that is left free, and against the pure element for any added atoms. That with no reservoir has each cell at the potentials that favour it least, of those that the two crystals allow. A relaxation has settled once its forces are under 0.12 eV/Å and the next step promises under 0.03 eV, or once they are under 0.35 eV/Å and two steps have gained under 0.03 eV.", "check_against_measurements": {"summary": "This method failed its comparison with measurements on such contacts. Against published hole barriers of 38 contacts on bare or terminated diamond, it was 0.62 eV off (root mean square), and 0.31 eV too high on average. The difference between two contacts or terminations was 0.66 eV off, which ties with the 0.67 eV of predicting none. Compounds and interface energies are unchecked. That comparison came before terminated faces were made to keep their order, and a rerun of most of those cases was no better. The calculated gap is 5.30 eV, against a measured 5.47 (as quoted by Baumann and Nemanich, Journal of Applied Physics 83, 2072, 1998). So these values are this method's, and aren't known to be a real contact's.", "properties": {}}, "notes": ["with one cell, the barrier is that of the arrangement found, and another search could give a different one", "arsenic's chemical potential is against its layers as r²SCAN relaxed them, which lie much further apart than in grey arsenic", "every interface is clean and at 0 K; the search lets the outer 3 to 4 Å of each crystal mix, which for a reactive metal can take up most or all of the contact, as that may be only 11 Å thick", "the search is short and can miss the lowest arrangement, and the barriers have no image lowering or band bending", "the k-mesh is shifted to leave out the zone's centre, so states at a band's very edge aren't sampled; a negative barrier means that the Fermi level lies in the band, and its size is rough", "VASP supplied the band edges' small steps from the k-mesh to the true extrema, and the spin–orbit shift"], "electron_barrier_eV": 4.18, "hole_barrier_eV": 1.12, "hse06_band_gap_eV": 5.3, "interface_energy_J_per_m2": 4.15, "interface_energy_with_no_reservoir_J_per_m2": 4.21, "values_are": "means over the cells", "cells_without_a_result": 0, "barrier_standard_error_eV": 0.14, "barrier_standard_error_is": "from the difference between a cell's two interfaces", "chemical_potentials_against_the_elements_eV": {"C": 0.0, "Pd": -0.52, "As": -0.26}, "cells": [{"contact_face": "(100)", "contact_strains_percent": [-6.6, -6.6], "area_angstrom2": 31.7, "formula": "C90As19Pd10", "electron_barrier_eV": 4.18, "hole_barrier_eV": 1.12, "interface_energy_J_per_m2": 4.15, "rough_electron_barriers_at_the_semiconductors_upper_and_lower_faces_from_the_field_in_its_middle_eV": [4.32, 4.03], "k_mesh": [6, 6, 1], "largest_force_eV_per_angstrom": 0.29, "relaxation_settled": true, "thickest_mixed_layer_angstrom": 0.0, "contact_atoms": 29, "contact_atoms_over_3.6_angstrom_from_the_semiconductors": 21, "structure_from_the_learned_potential": {"lattice_angstrom": [[2.518, 5.035, 0.0], [-5.035, 2.518, 0.0], [-0.216, -1.327, 33.458]], "species": ["As", "As", "Pd", "Pd", "As", "As", "As", "C", "C", "C", "C", "C", "C", "C", "C", "C", "C", "C", "C", "C", "C", "C", "C", "C", "C", "C", "C", "C", "C", "C", "C", "C", "C", "C", "C", "C", "C", "C", "C", "C", "C", "C", "C", "C", "C", "C", "C", "C", "C", "C", "C", "C", "C", "C", "C", "C", "C", "C", "C", "C", "C", "C", "C", "C", "C", "C", "C", "C", "C", "C", "C", "C", "C", "C", "C", "C", "C", "C", "C", "C", "C", "C", "C", "C", "C", "C", "C", "C", "C", "C", "C", "C", "C", "C", "C", "C", "C", "As", "Pd", "As", "Pd", "As", "As", "Pd", "Pd", "As", "As", "As", "As", "Pd", "Pd", "As", "As", "As", "As", "Pd", "Pd", "As", "As"], "cartesian_positions_angstrom": [[-0.432, 5.68, -11.755], [0.019, -0.614, -11.552], [-1.09, 3.7, -10.427], [-0.133, -0.007, -9.129], [-2.695, 2.4, -8.994], [0.946, 2.444, -8.605], [-0.92, 5.127, -8.491], [-2.526, 5.045, -7.188], [-2.029, 2.52, -7.092], [2.009, 5.037, -7.09], [-0.352, 2.529, -7.038], [0.381, 5.026, -6.985], [-2.59, 6.292, -6.3], [-2.452, 3.795, -6.31], [-0.104, 1.246, -6.238], [-2.422, 1.28, -6.225], [0.008, 3.773, -6.189], [-3.783, 3.754, -5.423], [-1.256, 6.327, -5.407], [1.258, 3.719, -5.314], [-1.261, 3.846, -5.313], [-1.255, 1.274, -5.251], [-3.773, 2.517, -4.494], [-3.767, 5.017, -4.463], [-1.279, 5.076, -4.451], [1.252, 5.023, -4.433], [-1.246, 2.542, -4.41], [0.0, 5.036, -3.561], [-2.518, 2.518, -3.561], [-2.518, 5.036, -3.561], [0.0, 0.0, -3.561], [0.0, 2.518, -3.561], [0.0, 6.294, -2.67], [-2.518, 3.777, -2.67], [-2.518, 6.294, -2.67], [0.0, 1.259, -2.67], [0.0, 3.777, -2.67], [1.259, 3.777, -1.78], [-1.259, 1.259, -1.78], [-1.259, 3.777, -1.78], [-1.259, 6.294, -1.78], [-3.777, 3.777, -1.78], [1.259, 5.036, -0.89], [-1.259, 2.518, -0.89], [-1.259, 5.036, -0.89], [-3.777, 2.518, -0.89], [1.259, 2.518, -0.89], [-2.518, 5.036, 0.0], [0.0, 0.0, 0.0], [0.0, 2.518, 0.0], [0.0, 5.036, 0.0], [-2.518, 2.518, 0.0], [-2.518, 6.294, 0.89], [0.0, 1.259, 0.89], [0.0, 3.777, 0.89], [-2.518, 1.259, 0.89], [-2.518, 3.777, 0.89], [-1.259, 3.777, 1.78], [-1.259, 6.294, 1.78], [-3.777, 3.777, 1.78], [1.259, 3.777, 1.78], [-1.259, 1.259, 1.78], [-1.259, 5.036, 2.67], [-3.777, 2.518, 2.67], [1.259, 2.518, 2.67], [1.259, 5.036, 2.67], [-1.259, 2.518, 2.67], [0.0, 2.518, 3.561], [0.0, 5.036, 3.561], [-2.518, 2.518, 3.561], [-2.518, 5.036, 3.561], [0.0, 0.0, 3.561], [-0.005, 1.259, 4.437], [0.001, 3.782, 4.444], [-2.517, 6.287, 4.451], [-2.53, 1.264, 4.452], [-2.514, 3.776, 4.452], [-1.267, 1.282, 5.306], [1.259, 3.751, 5.325], [-3.779, 3.742, 5.339], [-1.258, 3.818, 5.35], [-1.263, 6.29, 5.378], [1.26, 5.048, 6.133], [-3.781, 4.956, 6.199], [-1.246, 2.589, 6.205], [-3.791, 2.491, 6.294], [-1.248, 5.062, 6.304], [0.006, 2.508, 7.089], [2.421, 5.021, 7.105], [0.098, 5.055, 7.117], [-2.564, 5.016, 7.201], [-2.453, 2.539, 7.2], [0.405, 3.769, 7.874], [-0.36, 1.263, 7.917], [-3.01, 6.286, 7.926], [-2.04, 1.265, 7.97], [-2.519, 3.769, 8.109], [-4.064, 3.743, 9.464], [-0.68, 3.712, 9.642], [-0.202, 6.129, 9.847], [-2.689, 6.403, 9.94], [-1.245, 3.716, 12.164], [-3.031, 6.345, 12.365], [-3.405, 4.119, 13.283], [0.32, 5.35, 13.242], [-3.871, 1.864, 13.994], [-0.645, 2.075, 13.88], [0.61, 4.543, 15.543], [-2.643, 4.38, 15.639], [-0.928, 2.856, 16.366], [-2.184, 6.662, 16.364], [-2.482, 1.165, 17.157], [-4.282, 3.888, 17.324], [-3.017, 6.441, 18.709], [-1.292, 3.53, 18.895], [-3.482, 4.292, 19.766], [0.213, 5.336, 19.451], [-3.878, 1.973, 20.374], [-0.758, 1.796, 20.655]]}, "structure_relaxed_in_r2scan": {"lattice_angstrom": [[2.518, 5.035, 0.0], [-5.035, 2.518, 0.0], [-0.478, -0.963, 33.141]], "species": ["As", "As", "Pd", "Pd", "As", "As", "As", "C", "C", "C", "C", "C", "C", "C", "C", "C", "C", "C", "C", "C", "C", "C", "C", "C", "C", "C", "C", "C", "C", "C", "C", "C", "C", "C", "C", "C", "C", "C", "C", "C", "C", "C", "C", "C", "C", "C", "C", "C", "C", "C", "C", "C", "C", "C", "C", "C", "C", "C", "C", "C", "C", "C", "C", "C", "C", "C", "C", "C", "C", "C", "C", "C", "C", "C", "C", "C", "C", "C", "C", "C", "C", "C", "C", "C", "C", "C", "C", "C", "C", "C", "C", "C", "C", "C", "C", "C", "C", "As", "Pd", "As", "Pd", "As", "As", "Pd", "Pd", "As", "As", "As", "As", "Pd", "Pd", "As", "As", "As", "As", "Pd", "Pd", "As", "As"], "cartesian_positions_angstrom": [[0.732, 5.361, -11.33], [0.315, -1.009, -11.432], [-0.801, 3.673, -10.458], [0.092, 0.111, -9.132], [-2.541, 2.412, -9.03], [0.899, 2.41, -8.58], [-0.916, 5.154, -8.51], [-2.521, 5.027, -7.197], [-2.013, 2.515, -7.083], [2.024, 5.043, -7.095], [-0.355, 2.517, -7.003], [0.374, 5.03, -7.007], [-2.586, 6.284, -6.311], [-2.451, 3.785, -6.299], [-0.098, 1.24, -6.221], [-2.418, 1.275, -6.218], [0.002, 3.777, -6.185], [-3.783, 3.738, -5.414], [-1.257, 6.324, -5.424], [1.253, 3.721, -5.316], [-1.252, 3.833, -5.312], [-1.254, 1.263, -5.244], [-3.777, 2.512, -4.49], [-3.772, 5.003, -4.466], [-1.262, 5.07, -4.464], [1.259, 5.021, -4.421], [-1.259, 2.535, -4.419], [0.0, 5.036, -3.561], [-2.518, 2.518, -3.561], [-2.518, 5.036, -3.561], [0.0, 0.0, -3.561], [0.0, 2.518, -3.561], [0.0, 6.294, -2.67], [-2.518, 3.777, -2.67], [-2.518, 6.294, -2.67], [0.0, 1.259, -2.67], [0.0, 3.777, -2.67], [1.259, 3.777, -1.78], [-1.259, 1.259, -1.78], [-1.259, 3.777, -1.78], [-1.259, 6.294, -1.78], [-3.777, 3.777, -1.78], [1.259, 5.036, -0.89], [-1.259, 2.518, -0.89], [-1.259, 5.036, -0.89], [-3.777, 2.518, -0.89], [1.259, 2.518, -0.89], [-2.518, 5.036, 0.0], [0.0, 0.0, 0.0], [0.0, 2.518, 0.0], [0.0, 5.036, 0.0], [-2.518, 2.518, 0.0], [-2.518, 6.294, 0.89], [0.0, 1.259, 0.89], [0.0, 3.777, 0.89], [-2.518, 1.259, 0.89], [-2.518, 3.777, 0.89], [-1.259, 3.777, 1.78], [-1.259, 6.294, 1.78], [-3.777, 3.777, 1.78], [1.259, 3.777, 1.78], [-1.259, 1.259, 1.78], [-1.259, 5.036, 2.67], [-3.777, 2.518, 2.67], [1.259, 2.518, 2.67], [1.259, 5.036, 2.67], [-1.259, 2.518, 2.67], [0.0, 2.518, 3.561], [0.0, 5.036, 3.561], [-2.518, 2.518, 3.561], [-2.518, 5.036, 3.561], [0.0, 0.0, 3.561], [0.007, 1.257, 4.445], [-0.003, 3.778, 4.447], [-2.514, 6.286, 4.457], [-2.52, 1.267, 4.455], [-2.515, 3.777, 4.457], [-1.256, 1.281, 5.313], [1.258, 3.758, 5.316], [-3.769, 3.739, 5.355], [-1.26, 3.806, 5.357], [-1.257, 6.295, 5.386], [1.255, 5.041, 6.136], [-3.778, 4.968, 6.208], [-1.248, 2.579, 6.216], [-3.784, 2.49, 6.309], [-1.249, 5.06, 6.31], [0.005, 2.521, 7.086], [2.422, 5.023, 7.106], [0.089, 5.045, 7.119], [-2.561, 5.018, 7.21], [-2.452, 2.529, 7.201], [0.402, 3.775, 7.89], [-0.367, 1.26, 7.904], [-3.003, 6.299, 7.936], [-2.049, 1.25, 7.97], [-2.528, 3.766, 8.083], [-4.074, 3.744, 9.455], [-0.683, 3.716, 9.664], [-0.244, 6.139, 9.851], [-2.694, 6.458, 9.95], [-1.296, 3.808, 12.243], [-3.117, 6.431, 12.354], [-3.501, 4.181, 13.23], [0.263, 5.459, 13.215], [-3.934, 1.93, 13.931], [-0.701, 2.149, 13.898], [0.611, 4.614, 15.462], [-2.656, 4.419, 15.499], [-0.958, 2.925, 16.294], [-2.194, 6.692, 16.257], [-2.48, 1.22, 17.1], [-4.33, 3.902, 17.168], [-3.038, 6.437, 18.56], [-1.279, 3.682, 18.697], [-3.477, 4.25, 19.512], [0.273, 5.371, 19.422], [-3.892, 1.926, 20.179], [-0.73, 2.019, 20.348]]}}], "notes_on_the_results": {"notes": ["the search could add or remove atoms at the chemical potentials given, as if from a reservoir, and the interface energy includes what that gained; had the two crystals been their only source, with pure elements left over, the same cells would give 4.21 J/m², or less if those elements reacted in turn"]}, "run_times": ["structure search with the learned potential PET-MAD (119 atoms): 660 s on 16 vCPUs (AMD EPYC).", "r²SCAN relaxation in our DFT code (119 atoms): 228 s on 16 vCPUs (AMD EPYC).", "r²SCAN single point in our DFT code (119 atoms): 210 s on 16 vCPUs (AMD EPYC)."]}